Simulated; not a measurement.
{"series": "Splitting the dimer of MH2Et, in the gas", "what_changes": "the central atom, M", "about": "These values are gathered from the members' own records, and the series may have further members that aren't given here. A pair of members is compared in the methods that have both. The methods disagree on it if two put it in opposite orders, each by more than any stated margin, and it's otherwise too close to tell if one is within that margin. Signs are counted likewise. A percentage is null where the mean size is within the margin. Agreement between methods doesn't show that they're right.", "quantities": [{"quantity": "the reaction's enthalpy at 298 K, in kJ/mol", "methods_and_checks": ["Single points, in Gaussian bases, on PBE0-D3(BJ) structures, with shared vibrational and spin–orbit terms. CCSD(T) is in a triple-zeta basis, with MP2's correction to quadruple zeta. A member may never have been made. The check that follows covers only the members that are marked as within it. On 20 measured enthalpies of splitting dimers (halides of Li, Na, K, Al, Ga, In, Sn and Fe, and Al2Me6), ωB97M-V is off by a mean of 5 kJ/mol (3.1%), and passes the marks that were set beforehand."], "members": [{"member": "BH2Et", "note": "The dimer is bridged by 2 H.", "ωB97M-V": 130.3, "PBE0-D3(BJ)": 153.0, "r²SCAN-D4": 146.6, "ωB97M(2)": 133.9, "CCSD(T)": 132.4}, {"member": "AlH2Et", "note": "The dimer is bridged by 2 H.", "ωB97M-V": 142.8, "PBE0-D3(BJ)": 157.2, "r²SCAN-D4": 159.5, "ωB97M(2)": 143.9, "CCSD(T)": 147.3}, {"member": "GaH2Et", "note": "The dimer is bridged by 2 H.", "ωB97M-V": 99.5, "PBE0-D3(BJ)": 112.4, "r²SCAN-D4": 117.5, "ωB97M(2)": 105.8, "CCSD(T)": 109.9}, {"member": "InH2Et", "note": "The dimer is bridged by 2 H.", "ωB97M-V": 99.1, "PBE0-D3(BJ)": 106.9, "r²SCAN-D4": 110.8, "ωB97M(2)": 105.0, "CCSD(T)": 106.0}], "agreement": {"margin": 4.0, "all methods": {"on_each_member's_sign": {"agree": 4, "disagree": 0}, "on_each_pair's_order": {"agree": 5, "disagree": 0, "too_close_to_tell": 1}}, "PBE0-D3(BJ) against ωB97M-V": {"on_each_member's_sign": {"agree": 4, "disagree": 0}, "on_each_pair's_order": {"agree": 5, "disagree": 0, "too_close_to_tell": 1}, "mean_difference": 14.4, "mean_absolute_difference_as_percent_of_the_mean_size": 12.3, "mean_absolute_difference_in_changes_between_members_as_percent_of_their_mean_size": 28.5}, "r²SCAN-D4 against ωB97M-V": {"on_each_member's_sign": {"agree": 4, "disagree": 0}, "on_each_pair's_order": {"agree": 5, "disagree": 0, "too_close_to_tell": 1}, "mean_difference": 15.7, "mean_absolute_difference_as_percent_of_the_mean_size": 13.3, "mean_absolute_difference_in_changes_between_members_as_percent_of_their_mean_size": 11.9}, "ωB97M(2) against ωB97M-V": {"on_each_member's_sign": {"agree": 4, "disagree": 0}, "on_each_pair's_order": {"agree": 5, "disagree": 0, "too_close_to_tell": 1}, "mean_difference": 4.22, "mean_absolute_difference_as_percent_of_the_mean_size": 3.6, "mean_absolute_difference_in_changes_between_members_as_percent_of_their_mean_size": 11.1}, "CCSD(T) against ωB97M-V": {"on_each_member's_sign": {"agree": 4, "disagree": 0}, "on_each_pair's_order": {"agree": 5, "disagree": 0, "too_close_to_tell": 1}, "mean_difference": 5.98, "mean_absolute_difference_as_percent_of_the_mean_size": 5.1, "mean_absolute_difference_in_changes_between_members_as_percent_of_their_mean_size": 16.9}}}]}